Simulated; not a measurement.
{"formula": "Mn3(PO4)2", "space_group": "P2_1/c", "property": "band gap", "method": {"name": "HSE06, without phonons or spin–orbit coupling", "program": "dft"}, "notes": ["Whether the gap is direct is judged in the zone of the magnetic cell, which is twice as large as the crystal's primitive cell and folds its bands.", "Excitations within a partly filled d shell can absorb light far below this gap.", "The remaining notes are on the crystal's structure and ground state.", "A crystal with this formula and space group has been made, but this one began from another, predicted structure, and needn't have the same arrangement of atoms.", "r²SCAN+U can choose the wrong magnetic order, or give one to a crystal that really has none."], "caution": "The crystal's structure or ground state is in some doubt; see the notes after the results.", "values": {"band_gap_eV": 4.61, "gap_type": "indirect, but nearly direct", "least_direct_gap_eV": 4.64, "sizes_of_the_largest_moments_within_atomic_spheres_μB": {"Mn": 4.29}}, "structure": {"cell": {"a": 5.216, "b": 8.692, "c": 9.117, "beta": 121.88}, "sites": [["Mn", "2a", 0, 0, 0], ["Mn", "4e", 0.0359, 0.1429, 0.6204], ["P", "4e", 0.3299, 0.6938, 0.2987], ["O", "4e", 0.1797, 0.5819, 0.1437], ["O", "4e", 0.1905, 0.6435, 0.7399], ["O", "4e", 0.2595, 0.6448, 0.4359], ["O", "4e", 0.3288, 0.1938, 0.1272]], "relaxed_in": "r²SCAN+U (U = 1.7 eV on Mn)", "starting_structure": "a calculated one from the Materials Project"}, "ground_state": {"method": "r²SCAN+U", "program": "dft", "energy_above_hull_meV_per_atom": 9, "band_gap_eV": 3.54, "magnetic_order": "antiferromagnetic"}, "notes_on_the_results": {"notes": ["The remaining notes are on the crystal's structure and ground state.", "The crystal lies 9 meV per atom above another structure of this formula, a measured one (COD 1535059) in space group P2_1/c too but with its atoms arranged differently."], "on_the_method": {"known_error": "We have no test on such salts of divalent manganese, and in our tests on ten ionic halides without moments, to which it gave 4 to 6 eV, HSE06 was 1.1 to 2.6 eV narrower than the measured band gap."}}, "run_times": {"this_property": ["HSE06 single point with band energies (52 atoms, 8 k-points, bands at 4 k-points, spin-polarised): 69 s on 32 vCPUs (Intel Xeon)."]}}